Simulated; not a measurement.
{"formula": "Cu2MgSnS4", "space_group": "I-42m", "property": "point defect", "of": {"defect": "Al on Mg's site"}, "method": {"name": "HSE06 supercell at one k-point, with the atoms held where r²SCAN left them after a search in PBEsol, and corrected for its size", "program": "VASP 6.6.1, with our DFT code for the band gap and the permittivities, and pydefect 0.10.1 for the correction"}, "notes": ["Charges from +1 to −1 were calculated, in a supercell of 48 atoms whose images lie 10.3 Å apart. There, at one mean-value k-point, away from Γ, VASP relaxed eleven defect structures with PBEsol, and then, with r²SCAN, the best at each charge that the defect held. A relaxation stops, often at its first step in the second functional, once it is predicted to gain under 4 meV more in the first or 8 meV in the second, and that gain is counted. One that runs out of steps may have up to 50 meV left. The size correction (after Kumagai and Oba) uses a static permittivity of 9.9 to 10.2 by axis.", "Only the nearest neighbours are listed, so longer bonds may be left out.", "The remaining notes are on the crystal's structure and ground state.", "r²SCAN puts Cu's and Ag's filled d levels too high, so such a compound's gap is typically 0.6 to 1.1 eV too narrow, and can close."], "caution": "Some of these results are doubtful; see the notes after them.", "values": {"host_band_gap_eV": 1.48, "stable_charges": [1, 0], "further_charges_may_be_stable": true, "transition_levels": [{"charges": "+1/0", "above_valence_band_eV": null, "below_conduction_band_eV": null}]}, "structure": {"cell": {"a": 5.523, "c": 10.813}, "sites": [["Cu", "4d", 0, 0.5, 0.25], ["Mg", "2a", 0, 0, 0], ["Sn", "2b", 0, 0, 0.5], ["S", "8i", 0.2484, 0.2484, 0.3641]], "relaxed_in": "r²SCAN", "starting_structure": "a calculated one, made by putting other elements into a structure from the Materials Project or the Crystallography Open Database and relaxing it with the learned potential PET-OMat"}, "ground_state": {"method": "r²SCAN", "program": "our DFT code", "energy_above_hull_meV_per_atom": 19, "magnetic_order": "none"}, "notes_on_the_results": {"notes": ["VASP then ran HSE06 on three of the defect's structures and on the perfect cell, with the atoms held. Those are the states that were stable in r²SCAN or might become so, and the hybrid hasn't tested any other charge. The valence-band top is the perfect cell's highest level, moved by r²SCAN's step from its k-point to the true top, and the gap of 1.5 eV is HSE06's by our DFT code. These values leave out spin–orbit coupling, which narrows the ground state's gap by 0.03 eV.", "As the Fermi level rises through the gap, the defect's charge goes from +1 to 0. (+1/0) isn't settled: at a charge of 0, the search for a trapped electron found only one that has at most a quarter of its orbital on any one atom, and whose depth this method can't give. It isn't known whether the defect can turn negative.", "Counting from the valence-band top, the study from r²SCAN's energies, in the same gap, has (+1/0) not settled.", "At a charge of +1, it has 4 S at 2.31 Å, where Mg had 4 S at 2.45 Å.", "These further numbers aren't settled. By HSE06's own states, at +1, 0 and −1, (+1/0) lies 0.08 eV inside the conduction band."], "on_the_method": {"known_error": "Twenty donors' levels were 0.13 eV from measured ones on average, but the eight deeper than 0.1 eV were 0.3 off and the worst 1.2."}}, "run_times": {"this_property": ["Our DFT code, HSE06 single point with band energies (8 atoms, 5×5×5 k-mesh, bands at 1 k-point): 47 s on 16 vCPUs (AMD EPYC).", "Our DFT code, r²SCAN single point with band energies (8 atoms, 147 k-points, bands at 4 k-points): 9 s on 4 vCPUs (AMD EPYC).", "Our DFT code, r²SCAN DFPT Γ-point phonons, permittivity and Born charges with their ground state (8 atoms, 245 k-points, 980-point k-mesh for the density and further k-points of its own for the field's response): 80 s on 16 vCPUs (AMD EPYC).", "pydefect, finite-size charge corrections, 15 runs: 2 to 3 s each on 4 vCPUs, summing to 32 s.", "Its runs, timed or not, include those on the perfect crystal, and the semilocal search for the defect's structures."]}}